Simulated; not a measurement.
{"material": "amorphous LaTaO₄ on Si", "family": "amorphous insulators on silicon, germanium and other cubic channels", "design": {"channel": "Si", "host": "La", "guest": "Ta", "share": 0.5, "nitrogen": 0}, "what": "one cell of amorphous LaTaO₄", "formula": "La16Ta16O64", "method": "Quenched from the melt with the learned potential PET-MAD, which also gave the vibrations, and relaxed with its cell in r²SCAN (our DFT code). The gap with vibrations is from one snapshot, so its difference from the gap at rest is noisy. A gap is at Γ. It passes over one filled level for every 20 anions, and up to as many empty ones that are spread over fewer than ten atoms. The optical permittivity is from r²SCAN in VASP.", "check_against_measurements": {"summary": "This method failed its check, against internal photoemission from one group on 12 channels and photoemission from seven groups on silicon. Between channels, a change in the insulator's conduction edge over the channel's valence edge was 0.68 eV off (root mean square), where 0.5 was allowed and predicting no change gives 0.70. A change of insulator was 0.69 eV off for electrons, against 0.64, and 0.87 for holes, against 0.92. Without silica, both were about twice as far off as predicting no change. Against internal photoemission, the conduction edges of insulators other than silica lay 0.5 eV too low on silicon, on average, and 0.5 eV too high on germanium. Barriers for holes were 0.7 eV too high on average, and Al₂O₃'s and HfO₂'s on silicon 0.9 to 2.3 eV too high. Nine of the alloy channels weren't compared, SiGe among them. The channel's gap, which the barrier for electrons subtracts, is unchecked, as are the density, the permittivity and the bonds.", "properties": {}}, "caveats": ["By our own rule, a cell is partly crystallised if its cations' strongest Bragg peak is over half a perfect crystal's. Glassy ones have 0.15 to 0.4 of it, and some lie between.", "The hybrid's gaps of these glasses can miss those of real films by about 2 eV either way. Silica's is 9.9 eV against a measured 8.9 (Afanas'ev and Stesmans, 2000)."], "quench_ps": 14.4, "partly_crystallised": false, "density_g_cm3": 6.857, "optical_permittivity_zz": 4.065, "gap_ev": {"r2scan": 4.14, "hse06": 5.193, "dielectric_dependent_pbe0": 5.92, "dielectric_dependent_pbe0_with_vibrations": 5.886}, "cations": {"La": {"anions_around": 7.312, "median_bond_angstrom": 2.513}, "Ta": {"anions_around": 5.625, "median_bond_angstrom": 1.942}}, "largest_force_left_ev_angstrom": 0.02, "structure_from_learned_potential": {"lattice_angstrom": [[11.404, 0.0, 0.0], [0.0, 11.404, 0.0], [0.0, 0.0, 11.404]], "sites_fractional": [["O", 0.9034, 0.5077, 0.5759], ["La", 0.2046, 0.1452, 0.5046], ["O", 0.5169, 0.8379, 0.3427], ["O", 0.8944, 0.0912, 0.2004], ["Ta", 0.3888, 0.2853, 0.892], ["O", 0.4807, 0.5096, 0.4631], ["O", 0.8086, 0.7558, 0.6491], ["Ta", 0.8783, 0.6739, 0.8814], ["O", 0.1647, 0.4878, 0.7067], ["O", 0.3958, 0.9427, 0.1475], ["O", 0.0902, 0.6346, 0.4923], ["O", 0.9818, 0.5222, 0.3122], ["O", 0.2547, 0.9355, 0.5004], ["O", 0.7211, 0.7172, 0.9057], ["La", 0.727, 0.8561, 0.4548], ["La", 0.8758, 0.3799, 0.9881], ["O", 0.991, 0.6509, 0.7545], ["O", 0.7895, 0.5123, 0.8105], ["Ta", 0.1883, 0.7866, 0.5012], ["O", 0.4411, 0.5281, 0.6945], ["O", 0.3141, 0.3527, 0.5393], ["O", 0.8724, 0.2797, 0.3474], ["Ta", 0.7792, 0.3741, 0.7082], ["Ta", 0.8551, 0.1563, 0.4695], ["La", 0.2978, 0.6325, 0.8143], ["O", 0.7095, 0.1264, 0.395], ["O", 0.1151, 0.6449, 0.1704], ["O", 0.5075, 0.3293, 0.2092], ["O", 0.6297, 0.0142, 0.047], ["O", 0.5727, 0.5161, 0.042], ["O", 0.3742, 0.1375, 0.3951], ["O", 0.8944, 0.7579, 0.1898], ["Ta", 0.4587, 0.3948, 0.5967], ["La", 0.1452, 0.4433, 0.1397], ["O", 0.5267, 0.2391, 0.9714], ["Ta", 0.2322, 0.0651, 0.8217], ["O", 0.4494, 0.296, 0.7403], ["O", 0.3193, 0.7296, 0.9916], ["Ta", 0.6569, 0.1205, 0.9056], ["Ta", 0.9459, 0.6703, 0.5919], ["O", 0.2241, 0.2562, 0.8299], ["O", 0.2793, 0.7371, 0.6286], ["O", 0.07, 0.0613, 0.8136], ["O", 0.0902, 0.2805, 0.6218], ["Ta", 0.5619, 0.9183, 0.2071], ["O", 0.7233, 0.9109, 0.2518], ["O", 0.55, 0.2705, 0.5087], ["O", 0.0016, 0.2981, 0.1297], ["Ta", 0.0023, 0.689, 0.2882], ["La", 0.1241, 0.435, 0.49], ["Ta", 0.5343, 0.1274, 0.4323], ["O", 0.3117, 0.3189, 0.0724], ["O", 0.5567, 0.0003, 0.5286], ["Ta", 0.1003, 0.3589, 0.7773], ["O", 0.5595, 0.7377, 0.5503], ["La", 0.4567, 0.8852, 0.9471], ["Ta", 0.0256, 0.1854, 0.2508], ["O", 0.7922, 0.03, 0.871], ["La", 0.9242, 0.947, 0.7368], ["O", 0.5446, 0.0884, 0.2612], ["La", 0.349, 0.1448, 0.1767], ["La", 0.7064, 0.6347, 0.1245], ["O", 0.5625, 0.7865, 0.1063], ["O", 0.7015, 0.2636, 0.7959], ["Ta", 0.4451, 0.4363, 0.103], ["La", 0.7933, 0.4769, 0.3885], ["O", 0.2788, 0.9095, 0.8227], ["La", 0.6185, 0.6339, 0.7348], ["La", 0.8418, 0.9468, 0.0766], ["La", 0.703, 0.2363, 0.2016], ["O", 0.934, 0.8259, 0.9138], ["O", 0.6341, 0.6357, 0.3306], ["O", 0.0831, 0.424, 0.9355], ["O", 0.8386, 0.0092, 0.5524], ["La", 0.4141, 0.9032, 0.6471], ["O", 0.8753, 0.7033, 0.4276], ["O", 0.4717, 0.7585, 0.788], ["Ta", 0.4947, 0.6647, 0.419], ["O", 0.8986, 0.5889, 0.0159], ["O", 0.0441, 0.8252, 0.5896], ["O", 0.1486, 0.0933, 0.2011], ["O", 0.5482, 0.0346, 0.8168], ["La", 0.2885, 0.7524, 0.1836], ["O", 0.3335, 0.1104, 0.9497], ["O", 0.3032, 0.0896, 0.6772], ["O", 0.1163, 0.8046, 0.3367], ["O", 0.7631, 0.2126, 0.0182], ["O", 0.3874, 0.448, 0.9222], ["O", 0.1393, 0.3022, 0.3257], ["O", 0.8304, 0.2705, 0.5809], ["O", 0.9322, 0.3333, 0.7866], ["O", 0.3306, 0.7042, 0.3969], ["O", 0.6559, 0.4475, 0.6222], ["O", 0.3498, 0.54, 0.1839], ["O", 0.7619, 0.439, 0.1914], ["O", 0.0115, 0.1153, 0.4196]]}, "structure_after_r2scan": {"lattice_angstrom": [[11.38, 0.008, 0.101], [0.008, 11.279, 0.031], [0.101, 0.031, 11.587]], "sites_fractional": [["O", 0.9004, 0.5104, 0.5817], ["La", 0.2069, 0.144, 0.5047], ["O", 0.5135, 0.8447, 0.3455], ["O", 0.8971, 0.0881, 0.2085], ["Ta", 0.3911, 0.2837, 0.8862], ["O", 0.4926, 0.5125, 0.4644], ["O", 0.7985, 0.7598, 0.6336], ["Ta", 0.8759, 0.6711, 0.8905], ["O", 0.1614, 0.4951, 0.707], ["O", 0.3922, 0.9458, 0.1477], ["O", 0.0901, 0.6343, 0.4962], ["O", 0.9823, 0.523, 0.3164], ["O", 0.2586, 0.9365, 0.4967], ["O", 0.7209, 0.7205, 0.9055], ["La", 0.7266, 0.8623, 0.4517], ["La", 0.8746, 0.369, 0.979], ["O", 0.9768, 0.6706, 0.7527], ["O", 0.792, 0.514, 0.8107], ["Ta", 0.1906, 0.7869, 0.4988], ["O", 0.44, 0.5298, 0.6911], ["O", 0.3191, 0.3551, 0.5384], ["O", 0.8682, 0.2808, 0.3528], ["Ta", 0.7814, 0.3751, 0.7099], ["Ta", 0.8553, 0.1544, 0.4736], ["La", 0.2975, 0.6367, 0.8119], ["O", 0.7153, 0.1102, 0.3967], ["O", 0.1177, 0.643, 0.1693], ["O", 0.5031, 0.322, 0.2], ["O", 0.623, 0.0059, 0.0438], ["O", 0.5811, 0.5101, 0.0408], ["O", 0.3752, 0.141, 0.3928], ["O", 0.8967, 0.7557, 0.1881], ["Ta", 0.4636, 0.397, 0.5952], ["La", 0.1421, 0.4421, 0.1346], ["O", 0.5268, 0.2373, 0.9669], ["Ta", 0.2292, 0.0639, 0.8217], ["O", 0.4546, 0.2941, 0.7359], ["O", 0.3156, 0.7292, 0.9905], ["Ta", 0.6562, 0.1169, 0.9077], ["Ta", 0.9426, 0.6755, 0.5878], ["O", 0.2271, 0.2571, 0.8243], ["O", 0.279, 0.7389, 0.6267], ["O", 0.0667, 0.0575, 0.8156], ["O", 0.0945, 0.2831, 0.6201], ["Ta", 0.5586, 0.9159, 0.2044], ["O", 0.7203, 0.9, 0.2399], ["O", 0.5564, 0.2738, 0.498], ["O", 0.9916, 0.3004, 0.133], ["Ta", 0.0031, 0.6893, 0.2862], ["La", 0.1274, 0.4368, 0.487], ["Ta", 0.5351, 0.1274, 0.4287], ["O", 0.3103, 0.3189, 0.0641], ["O", 0.5531, 0.0047, 0.5314], ["Ta", 0.1029, 0.3605, 0.7736], ["O", 0.5554, 0.7445, 0.5528], ["La", 0.4532, 0.885, 0.9486], ["Ta", 0.0257, 0.1878, 0.2527], ["O", 0.7927, 0.0263, 0.8714], ["La", 0.9231, 0.937, 0.7404], ["O", 0.5486, 0.0878, 0.2612], ["La", 0.3508, 0.1484, 0.1771], ["La", 0.7038, 0.6344, 0.1335], ["O", 0.5456, 0.7764, 0.1138], ["O", 0.7095, 0.2649, 0.8068], ["Ta", 0.447, 0.4328, 0.0945], ["La", 0.7898, 0.4791, 0.3974], ["O", 0.2782, 0.907, 0.8225], ["La", 0.6213, 0.6381, 0.7327], ["La", 0.8434, 0.9523, 0.0757], ["La", 0.7087, 0.238, 0.2096], ["O", 0.9346, 0.8217, 0.9291], ["O", 0.6418, 0.6483, 0.3385], ["O", 0.0823, 0.4199, 0.9321], ["O", 0.8438, 0.0091, 0.5606], ["La", 0.4132, 0.9047, 0.6482], ["O", 0.8801, 0.709, 0.4261], ["O", 0.4727, 0.7586, 0.7897], ["Ta", 0.4968, 0.6714, 0.4223], ["O", 0.8914, 0.5767, 0.0203], ["O", 0.0445, 0.8293, 0.5849], ["O", 0.1487, 0.0986, 0.1972], ["O", 0.5501, 0.0336, 0.8181], ["La", 0.2933, 0.7478, 0.1826], ["O", 0.3327, 0.1091, 0.9448], ["O", 0.2982, 0.0876, 0.6766], ["O", 0.119, 0.802, 0.3368], ["O", 0.7641, 0.1997, 0.0274], ["O", 0.3941, 0.4483, 0.9166], ["O", 0.1399, 0.3075, 0.3203], ["O", 0.8264, 0.2697, 0.5833], ["O", 0.9355, 0.3324, 0.7827], ["O", 0.3304, 0.7006, 0.3982], ["O", 0.6549, 0.4459, 0.6284], ["O", 0.3529, 0.5367, 0.1783], ["O", 0.7497, 0.4431, 0.21], ["O", 0.0135, 0.1194, 0.4204]]}, "run_times": ["r²SCAN and HSE06 on the channel's crystal in our DFT code (8 atoms): 26 s on 16 vCPUs (Intel Xeon).", "melt, quench and vibrations of the glass with PET-MAD, 6 runs (96 atoms): 707 to 2,110 s each on 4 vCPUs (AMD EPYC, Intel Xeon).", "r²SCAN relaxation of the glass in our DFT code, 6 runs (96 atoms): 249 to 568 s each on 16 vCPUs (AMD EPYC).", "levels of the glass in our DFT code, once with HSE06 and twice with dielectric-dependent PBE0, 6 runs (96 atoms): 239 to 573 s each on 16 vCPUs (AMD EPYC, Intel Xeon).", "melt and quench of the insulator on the channel with PET-MAD, 10 runs (206 atoms): 487 to 2,419 s each on 16 vCPUs (AMD EPYC, Intel Xeon).", "r²SCAN relaxation of the stack in our DFT code, 10 runs (206 atoms): 146 to 783 s each on 16 vCPUs (AMD EPYC, Intel Xeon)."]}